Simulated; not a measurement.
{"formula": "BaCa4Te5", "space_group": "C2/m", "property": "band gap under pressure", "method": {"name": "r²SCAN+rVV10, from cells of slightly less and more volume with the shape and atoms relaxed, at 0 K", "program": "dft", "known_error": "In our tests of r²SCAN on nine mostly stiff crystals without moments, the gap's dE/d ln V was on average 1.0 eV from the measured one and its dE/dP 7 meV per GPa, though a soft crystal's error per GPa can be many times that."}, "notes": ["The slopes leave out spin–orbit coupling, which can change them.", "The remaining notes are on the crystal's structure and ground state.", "The gap in r²SCAN+rVV10 is typically 20 to 30% too narrow, by our tests.", "With spin–orbit coupling a gap in r²SCAN+rVV10 is usually too narrow, so it needn't be nearer the real one than the gap without."], "values": {"gap_slope_with_pressure_meV_per_GPa": -69.0, "gap_slope_with_log_volume_eV": 2.69, "least_direct_gap_slope_with_log_volume_eV": 1.81, "hydrostatic_bulk_modulus_GPa": 39.0}, "structure": {"cell": {"a": 15.209, "b": 4.579, "c": 11.258, "beta": 119.51}, "sites": [["Ba", "2a", 0, 0, 0], ["Ca", "4i", 0.2017, 0, 0.7928], ["Ca", "4i", 0.4038, 0, 0.6006], ["Te", "2c", 0, 0, 0.5], ["Te", "4i", 0.2057, 0, 0.3143], ["Te", "4i", 0.3903, 0, 0.1091]], "relaxed_in": "r²SCAN+rVV10", "starting_structure": "a calculated one from the Alexandria database"}, "ground_state": {"method": "r²SCAN+rVV10", "program": "dft", "energy_above_hull_meV_per_atom": 26, "band_gap_eV": 1.83, "band_gap_with_spin_orbit_eV": 1.56, "magnetic_order": "none"}, "notes_on_the_results": {"notes": ["With 2% less and more volume (steps of 0.02 in ln V), and the shape and atoms relaxed, the pressure changes by +0.81 and −0.75 GPa, which is a bulk modulus of 39.0 GPa. Each 1% of volume changes a by 0.32%, b by 0.34% and c by 0.33%, and the angles too.", "The r²SCAN+rVV10 gap changes by −55 meV when squeezed and by +53 meV when stretched, so dE/d ln V is 2.69 eV and dE/dP is −69.0 meV per GPa.", "The least direct gap changes by −37 meV when squeezed and by +35 meV when stretched, so its dE/d ln V is 1.81 eV and its dE/dP is −46.3 meV per GPa."]}, "run_times": {"this_property": ["r²SCAN+rVV10 relaxation in a fixed cell, 7 runs (10 atoms, 108 k-points): from 10 s to 19 s (both of those: 3 steps) on 16 vCPUs (AMD EPYC), summing to 1.7 min.", "r²SCAN+rVV10 single point with band energies, 3 runs (10 atoms, 30 k-points, bands at 61 k-points): 10 to 13 s each on 16 vCPUs (AMD EPYC), summing to 35 s.", "Together these used 36 vCPU-minutes."]}}